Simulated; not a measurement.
{"material": "amorphous SiO₂/largely crystalline HfO₂ with an oxide layer of 50% Al and 50% Ra", "family": "dipole layers between amorphous silica and largely crystalline hafnia", "design": {"dopant": "Ra", "codopant": "Al", "share": 50}, "added_cations_1e14_per_cm2": {"Al": 3.63, "Ra": 3.63}, "method": "Learned potentials made this structure. NEP89 quenched the two films, and PET-MAD relaxed them, and then, with every mass set to 25 u, melted the middle of the stack at 5000 K, held it at 3200 K for 4.5 ps, cooled it to 1400 K in 9 ps and then to 100 K, and relaxed it. r²SCAN in our DFT code at 500 eV (PAW, Γ point, dipole correction) then relaxed it for up to 12 steps, towards 0.12 eV/Å. Atoms tagged 0 stayed where the potentials put them, and those tagged 2 moved as one body. The undoped stacks' and crystalline oxides' values were calculated beforehand in our DFT code, with the same PAW files. A threshold shift is the vacuum step of a blank, which is the same stack with a layer of HfO₂, less this stack's.", "check_against_measurements": {"summary": "This method missed its check against measured shifts twice. At first, against the stack with no layer, only three of La, Al, Y, Mg and Sc had the right sign, where four were asked. The blank was brought in after that, and Ti, Ta, Sr and three lanthanides were tried, the last with Y standing in for them in the melt. Differences between layers were then 0.32 V off (root mean square), where 0.25 was allowed and predicting no change gives 0.44. Against the blank, ten of the 11 shifts were too negative, and two of the three measured as positive weren't reproduced. The most negative shift was about twice the largest reported for it, and for the four new elements with negative measured shifts, differences were no better than predicting none. So the check supports a large change's direction, and not its size. Most measured doses are unknown, and two values are inferred from abstracts. The other elements, and the gap, thickness and energy, are unchecked.", "properties": {"threshold shift": {"bar": "missed, with differences between layers 0.32 V off, where 0.25 was allowed and predicting no change gives 0.44, and two of three measured positive shifts not reproduced", "least_change_taken_as_resolved": "0.75 V"}}}, "limits": "There is no silicon channel, gate metal or fixed charge, and the layer was put at the interface by hand. The potentials have no explicit long-range electrostatics. PET-MAD's energies favour large dipoles more than r²SCAN's do, so it probably exaggerates differences between layers. The slab's free faces can set its gap. The melt's height is fixed by an assumed volume for each oxide, which the added thickness mostly repeats.", "zero_of_the_shifts": "The blank only adds HfO₂ to HfO₂, which should shift nothing, yet its vacuum step lies 0.26 ± 0.05 V from that of the stack with no layer, for an unknown cause. So the zero of these shifts is unsure by about that much, and those from the blank were mostly more negative than the measured ones.", "cells": 127, "threshold_shift_V": {"mean": -0.494, "standard_error": 0.077}, "added_thickness_angstrom": {"mean": 2.885, "standard_error": 0.026}, "slab_gap_r2SCAN_plus_HSE06_opening_eV": {"mean": 4.78, "standard_error": 0.066}, "energy_per_cation_from_crystalline_oxide_eV": {"mean": -0.687, "standard_error": 0.035}, "single_cells_shifts_V": [0.6, -0.56, 0.45, -0.46, -0.33, -0.2, -0.42, -3.01, -0.1, -0.78, -0.06, -0.23, -0.22, -0.8, -1.11, 1.12, -0.6, 1.08, -0.57, -0.59, -1.54, 0.27, 0.8, -0.21, -1.16, 0.46, -0.28, -0.09, -0.88, 0.22, -0.8, -0.6, -1.1, 1.05, -0.28, -0.73, 0.02, -0.44, 0.22, -0.27, -0.24, -0.08, -1.26, -0.67, 0.64, 0.27, -0.85, -1.42, -0.08, -0.41, 0.32, 0.01, 0.97, -0.25, 0.17, -1.15, -0.45, -1.22, -0.98, -1.02, -0.11, -0.17, -1.29, -0.12, -1.52, -0.22, -0.87, -0.37, -2.91, -0.16, -0.15, -1.56, -0.0, -1.02, -1.55, -1.22, -1.73, -0.71, -0.83, -1.77, -0.81, -2.1, -1.54, -0.36, -0.18, -2.85, 0.22, -1.43, -1.19, -0.44, -0.35, 0.03, 1.41, -0.02, -0.48, 1.37, -0.54, -1.22, 0.84, 0.06, -0.91, -0.57, -1.06, 0.83, 0.87, -0.74, -1.83, -1.05, 0.48, -0.9, -3.14, 0.41, -1.33, -0.55, -1.35, -0.64, 0.29, 0.51, -0.17, 0.43, -0.49, -2.62, -0.3, -1.0, -0.94, 0.46, 0.33], "report": "Means over 127 cells, each ± its standard error. Learned potentials melted, quenched and relaxed them, and r²SCAN relaxed their middles further.\nLeft out: 1 because the gap was under 0.2 eV.\nThreshold shift from the blank: −0.49 ± 0.08 V. Single cells scatter by 0.87 V, with quartiles of −1.01, −0.44 and +0.00 V.\nThat is a dipole of −0.18 ± 0.03 D for each added cation, counted positive where the hafnia's side is positive.\nFrom the stack with no layer, the shift would be −0.23 ± 0.09 V. The check against measurements didn't settle which zero is better.\nFormal ionic charges on the same atoms, with no electronic screening, would give −0.14 ± 0.31 V from the blank.\nIn 4 of the cells, HSE06 at fixed atoms moves the shift by −0.01 ± 0.01 V. That isn't included.\nMeasured with Al alone, in other stacks: +40 mV for each 10¹⁴/cm² (Suarez-Segovia et al., IEEE Electron Device Letters), and +0.12 V for 0.56 nm of its oxide (Zheng et al., IEEE Transactions on Electron Devices, 2022).\nNo measured shift was compared for Ra.\nAl: effective coordination number 4.0, with Al–O bonds of 1.78 Å. Of its oxygens, 45% also bind Si and 50% Hf. Its depths have a standard deviation of 2.1 Å.\nRa: effective coordination number 5.9, with Ra–O bonds of 2.81 Å. Of its oxygens, 34% also bind Si and 67% Hf. Its depths have a standard deviation of 1.6 Å.\nAgainst the stack with no layer, Si–O–Si bridges change by −0.7 ± 0.2 a cell, and oxygens on just one Si by +1.5 ± 0.3. Against the blank, whose HfO₂ itself opens about two bridges, they change by +1.3 ± 0.2 and −2.6 ± 0.3.\nThickness added to the stack with no layer: +2.88 ± 0.03 Å. The melt was held 2.70 Å taller, by an assumed 37.2 Å³ for each added cation with its oxygen, so this thickness mostly repeats an input.\nGap of the whole slab: 4.78 ± 0.07 eV, against 5.09 in the blank. It is r²SCAN's mean of 3.76 eV, plus the 1.02 eV that HSE06 adds in 4 of the cells.\nIn r²SCAN the highest filled state lies 94% on O, with 20% in the two unmelted outer layers. In r²SCAN the lowest empty state lies 50% on O, 36% on Hf, 7% on Si, 5% on Ra, with 54% in the two unmelted outer layers. A state's shares are as our DFT code divides it among the atoms, and another division would give other shares.\nEnergy to take in a cation from Al₂O₃ (space group 167, relaxed in r²SCAN in VASP) and RaO (space group 225, relaxed in r²SCAN in VASP): −0.69 ± 0.04 eV. It includes what the fast quench leaves in the glass.\nr²SCAN's root mean square force on the melted atoms was 0.37 eV/Å before it relaxed them. The largest force left in a cell has a median of 0.10 eV/Å, and is at most 1.04.", "run_times": ["melt and quench of 2 cells with the learned potential PET-MAD, 64 runs (162 atoms): 1,942 to 4,843 s each on 4 vCPUs (AMD EPYC, Intel Xeon).", "r²SCAN relaxation in our DFT code, 128 runs (162 atoms): 213 to 3,487 s each on 16 vCPUs (AMD EPYC, Intel Xeon).", "HSE06 single point in our DFT code, 4 runs (162 atoms): 489 to 642 s each on 16 vCPUs (AMD EPYC)."]}